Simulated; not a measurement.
{"formula": "LaPtSb", "space_group": "P6_3/mmc", "property": "plasma frequency and Fermi velocity", "method": {"name": "r²SCAN+rVV10", "program": "The DFT code and BoltzTraP2 26.3.1", "known_error": "In our tests on 28 metals, its plasma frequencies missed the measured ones by 13% in the median and were mostly too high, most of all in the magnets Fe and FeSn, at 1.7 and 2.6 times the measured."}, "notes": ["BoltzTraP2 interpolated the bands from 1848 irreducible k-points. The sums over the Fermi surface are at 300 K, without spin–orbit coupling. The plasma frequency is Drude's, unscreened. All electrons are taken to have one mean free path λ, which isn't calculated. Correlations that make electrons heavier are left out."], "values": {"plasma_frequency_eV": 1.85, "rms_fermi_velocity_1e5_m_per_s": 3.58, "resistivity_times_mean_free_path_1e-16_ohm_m2": 60.2, "lowest_plasma_frequency_eV": 1.13, "highest_plasma_frequency_eV": 2.12, "resistivity_times_mean_free_path_along_best_axis_1e-16_ohm_m2": 47.7, "resistivity_times_mean_free_path_along_worst_axis_1e-16_ohm_m2": 126}, "structure": {"cell": {"a": 4.573, "c": 8.338}, "sites": [["La", "2a", 0, 0, 0], ["Pt", "2c", "1/3", "2/3", 0.25], ["Sb", "2d", "1/3", "2/3", 0.75]], "relaxed_in": "r²SCAN+rVV10", "starting_structure": "a calculated one, made by putting other elements into a structure from the Materials Project or the Crystallography Open Database and relaxing it with the learned potential PET-OMat"}, "ground_state": {"method": "r²SCAN+rVV10", "program": "dft", "energy_above_hull_meV_per_atom": 0, "magnetic_order": "none"}, "notes_on_the_results": {"notes": ["The plasma frequency is 2.12 eV in the ab plane and 1.13 along c, with a root mean square of 1.85. On their own k-mesh, these sums have 0.26 states per eV and atom at the Fermi level.", "The resistivity times λ is 47.7 × 10⁻¹⁶ Ω m² in the ab plane and 126 along c, with a harmonic mean of 60.2."]}, "run_times": {"this_property": ["r²SCAN+rVV10 single point with band energies, 2 runs (6 atoms, 405 k-points): 14 s (bands at 56 k-points) and 20 s (bands at 120 k-points) on 4 vCPUs (AMD EPYC).", "r²SCAN+rVV10 single point with band energies, 7 runs (6 atoms, 405 k-points): from 9 s (bands at 264 k-points) to 39 s (bands at 1,848 k-points) on 16 vCPUs (AMD EPYC), summing to 1.9 min.", "BoltzTraP2, band interpolation and Boltzmann transport, 5 runs (6 atoms, 6 bands): from 4 s (56 irreducible k-points) to 30 s (1,848 irreducible k-points) on 4 vCPUs, summing to 49 s.", "Together these used 36 vCPU-minutes."]}}